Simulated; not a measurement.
{"formula": "MgCdNp2O8", "space_group": "Cmmm", "property": "electric field gradients and quadrupole couplings", "method": {"name": "r²SCAN+U (U = 1 eV on Np)", "program": "dft", "known_error": "In our tests on 74 crystals, none a known magnet or with a U, 83 quadrupole couplings lay typically 10% from the measured ones, but small ones can be far off, and in four salts with nearly degenerate d orbitals Fe's Mössbauer splittings were mostly 1.6 to 3 times too large."}, "notes": ["The gradients are for atoms at rest. Vzz is the tensor's principal value of largest size. A coupling is the size of eQVzz/h, for the isotope's tabulated quadrupole moment Q (Stone, IAEA, INDC(NDS)-0833, 2021). A site's number counts its element's sites in the structure's order.", "Spin–orbit coupling is left out, which can move the gradients at and beside Np. In our tests it moved some heavy elements' by next to nothing, and Bi's in Bi₂Se₃ by over half.", "The gradients are those of the magnetic state, whose order, uneven filling of the orbitals or slight distortion can give a site a gradient or an asymmetry that the structure's symmetry forbids. Where it makes a site's atoms differ, the largest is given. An NQR line leaves out the hyperfine field of that order, which would split it.", "The remaining notes are on the crystal's structure and ground state.", "The ground state's moments on neptunium are the spins alone, without the orbital moments that spin–orbit coupling brings. The real moments on neptunium, and their order, may be quite different, or they may vanish.", "With spin–orbit coupling a gap in r²SCAN+U is usually too narrow, so it needn't be nearer the real one than the gap without.", "r²SCAN+U can choose the wrong magnetic order, or give one to a crystal that really has none."], "caution": "Some of these results are doubtful; see the notes after them.", "structure": {"cell": {"a": 6.624, "b": 6.864, "c": 6.955}, "sites": [["Mg", "2a", 0, 0, 0], ["Cd", "2d", 0, 0, 0.5], ["Np", "4l", 0, 0.5, 0.2456], ["O", "4i", 0, 0.3087, 0], ["O", "4j", 0, 0.3177, 0.5], ["O", "8o", 0.2105, 0, 0.2347]], "relaxed_in": "r²SCAN+U (U = 1 eV on Np)", "starting_structure": "a calculated one from the Alexandria database"}, "values": {"sites": {"Mg": {"Vzz_1e21_V_per_m2": 0.59, "asymmetry": 0.87, "Vzz_axis": "along a", "isotope": "25Mg", "quadrupole_coupling_size_MHz": 2.84, "highest_NQR_line_MHz": 0.768}, "Cd": {"Vzz_1e21_V_per_m2": -8.73, "asymmetry": 0.91}, "Np": {"Vzz_1e21_V_per_m2": null}, "O1": {"Vzz_1e21_V_per_m2": -5.51, "asymmetry": 0.04, "isotope": "17O", "quadrupole_coupling_size_MHz": 3.41, "highest_NQR_line_MHz": 1.02}, "O2": {"Vzz_1e21_V_per_m2": -5.7, "asymmetry": 0.28, "isotope": "17O", "quadrupole_coupling_size_MHz": 3.53, "highest_NQR_line_MHz": 1.04}, "O3": {"Vzz_1e21_V_per_m2": 4.02, "asymmetry": 0.47, "isotope": "17O", "quadrupole_coupling_size_MHz": 2.49, "highest_NQR_line_MHz": 0.717}}}, "ground_state": {"method": "r²SCAN+U", "program": "dft", "energy_above_hull_meV_per_atom": 8, "magnetic_order": "antiferromagnetic"}, "notes_on_the_results": {"notes": ["In 10²¹ V/m², Vzz comes out as −81.6 (asymmetry 0.37) at Np. That isn't given as a value, since the f shell may be partly filled, and this calculation can't be relied on for which of its orbitals are filled.", "Where the asymmetry is near 1, Vzz's sign and axis say little.", "The remaining notes are on the crystal's structure and ground state.", "The electrons with a U may settle in several states, and this is the lowest that a search found in this cell."]}, "run_times": {"this_property": ["r²SCAN+U single point with electric field gradients (24 atoms, 128 k-points, spin-polarised): 80 s on 16 vCPUs (Intel Xeon)."]}}